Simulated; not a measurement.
{"formula": "Ba2PbYbO6", "space_group": "P-1", "property": "relaxed structure and formation energy", "method": {"name": "r²SCAN", "program": "dft", "known_error": "On oxides and halides in our tests, it missed measured formation enthalpies by 0.07 eV per atom and volumes by 1% on average. Its competing phases and elements may have used any of our builds. Put on one zero, their energies agreed within 0.13 meV per atom in nine of ten, but about one magnetic run in fifty ended in another state."}, "notes": ["A learned potential took the relaxation's first steps, and DFT finished it. No distortion of lower symmetry was looked for, except any that an order of spins or orbitals brings, so the crystal may be unstable against one.", "The values with spin–orbit coupling rest on a further run, with no atom moved and the spins started along c. All the others leave it out.", "The hull is built from a list of measured and predicted phases of these elements, in the same method. Most of those were relaxed by a learned potential and then loosely by DFT, which in a few left the potential's cell as it was.", "Without spin–orbit coupling, which lowers free atoms of Tl, Pb, Bi and Po, the cohesive energy is too high.", "A label such as O1 counts that element's sites, in the structure's order.", "The crystal's structure is within 0.1 Å of space group I4/m.", "The formation energy is relative to bcc Ba, fcc Pb, fcc Yb and O₂ molecules.", "r²SCAN binds trivalent Yb too weakly, by about 0.6 eV for each Yb atom beyond its usual error, and divalent YbCl₂ by 0.4, in our tests against measurement. It also puts Yb's filled 4f levels too high, which narrows the gap of a compound of divalent Yb or closes it.", "Its gap is called direct or indirect in the zone of the magnetic cell, which is twice as large as the crystal's primitive cell and folds its bands.", "Beside the open 4f shell of trivalent Ce, Eu or Yb, the gap in r²SCAN usually opens at the 4f levels, and was 4 to 8 times too narrow in our tests on five oxides.", "r²SCAN can choose the wrong magnetic order, or give one to a crystal that really has none."], "caution": "Some of these results are doubtful; see the notes after them.", "structure": {"cell": {"a": 6.012, "b": 6.015, "c": 6.043, "alpha": 60.21, "beta": 60.31, "gamma": 90}, "sites": [["Ba", "2i", 0.2494, 0.75, 0.5001], ["Pb", "1a", 0, 0, 0], ["Yb", "1e", 0.5, 0.5, 0], ["O", "2i", 0.2148, 0.2897, 0.9995], ["O", "2i", 0.2435, 0.252, 0.5031], ["O", "2i", 0.2933, 0.7891, 0.9923]], "relaxed_in": "r²SCAN", "before_relaxation": {"source": "a guess, made by putting other elements into another crystal's structure, and relaxing or resizing it with learned potentials", "space_group": "R-3", "cell": {"a": 6.054, "c": 14.706}, "sites": [["Ba", "6c", 0, 0, 0.2494], ["Pb", "3a", 0, 0, 0], ["Yb", "3b", 0, 0, 0.5], ["O", "18f", 0.0003, 0.4588, 0.2496]]}}, "values": {"formation_energy_eV_per_atom": -2.417, "energy_above_hull_meV_per_atom": 19, "cohesive_energy_eV_per_atom": 5.01, "band_gap_eV": 0.23, "gap_is_direct": false, "least_direct_gap_eV": 0.37, "density_g_per_cm3": 8.01, "volume_Å3_per_atom": 15.57, "magnetic_order": "antiferromagnetic", "kind_of_order_is_decided_in_this_method": false, "net_moment_μB_per_formula_unit": 0.0, "formation_energy_with_spin_orbit_eV_per_atom": -2.414, "band_gap_with_spin_orbit_eV": 0.19, "dimensions_of_bonding": 3, "is_polar": false, "nearest_neighbours_Å": {"Yb–O": 2.13, "Pb–O": 2.14, "Ba–O": 2.79}, "neighbours": {"Ba": "12 O at 2.79 to 3.28 Å [BaO₁₂ cuboctahedron]", "Pb": "6 O (2 at 2.14 and 4 at 2.17 Å) [PbO₆ octahedron]", "Yb": "6 O (4 at 2.13 and 2 at 2.17 Å) [YbO₆ octahedron]", "O1": "1 Yb at 2.13 Å, 1 Pb at 2.17 Å and 4 Ba (2 at 2.81 and 2 at 3.26 Å)", "O2": "1 Pb at 2.14 Å, 1 Yb at 2.17 Å and 4 Ba at 2.97 to 3.04 Å", "O3": "1 Yb at 2.13 Å, 1 Pb at 2.17 Å and 4 Ba (2 at 2.79 to 2.83 and 2 at 3.23 to 3.28 Å)"}, "shortest_distances_of_other_pairs_Å": {"Ba–Pb": 3.69, "Ba–Yb": 3.69}, "lowest_mixture_of_other_formulas": [{"formula": "Ba3Pb2O7", "space_group": "Cmcm", "share_of_atoms": 0.6, "formation_energy_eV_per_atom": -2.093, "structure_is_by_analogy": true}, {"formula": "Yb2O3", "space_group": "Ia-3", "share_of_atoms": 0.25, "formation_energy_eV_per_atom": -3.469, "structure_is_from": "the Materials Project"}, {"formula": "BaO2", "space_group": "I4/mmm", "share_of_atoms": 0.15, "formation_energy_eV_per_atom": -2.087, "structure_is_from": "the Materials Project"}], "energy_above_that_mixture_meV_per_atom": 19}, "notes_on_the_results": {"notes": ["The crystal's relaxation began in space group R-3 with 10 atoms in the primitive cell, and didn't keep that symmetry.", "Through its 12 O, Ba shares faces with 6 Ba, 4 Pb and 4 Yb, and corners with 12 Ba. Through its 6 O, Pb shares faces with 8 Ba, and corners with 6 Yb. Through its 6 O, Yb shares faces with 8 Ba, and corners with 6 Pb.", "No other structure of this formula was found to lie lower.", "The magnetic order is undecided, since the states that were compared may fill their orbitals differently.", "Spin–orbit coupling changes the gap by at most a third, and on average narrows the direct gaps by under a third of the least one, so the bands are taken not to be inverted by it."]}, "run_times": {"relaxation_and_ground_state": ["The learned potential PET-MAD, first guess at the structure, which DFT may not use (10 atoms): 12 s on 4 vCPUs (AMD EPYC).", "r²SCAN single point, 5 runs (10 atoms): from 10 s (5×5×5 k-mesh, light settings) to 30 s (4×4×4 k-mesh, spin-polarised, light settings) on 4 vCPUs (Intel Xeon), summing to 98 s.", "r²SCAN single point, 8 runs (spin-polarised): from 10 s (20 atoms, 64 k-points, light settings) to 58 s (20 atoms, 256 k-points) on 16 vCPUs (Intel Xeon), summing to 4.0 min.", "r²SCAN relaxation (10 atoms, 6×6×6 k-mesh, spin-polarised, 7 steps): 2.2 min on 16 vCPUs (Intel Xeon).", "r²SCAN single point, 3 runs (10 atoms, spin-polarised, light settings): from 36 s (4×4×4 k-mesh) to 90 s (256 k-points) on 4 vCPUs (Intel Xeon), summing to 3.1 min.", "r²SCAN relaxation, 3 runs (spin-polarised): from 53 s (20 atoms, 75 k-points, 7 steps) to 1.9 min (10 atoms, 252 k-points, 9 steps) on 16 vCPUs (Intel Xeon), summing to 4.0 min.", "r²SCAN single point with band energies, 4 runs (20 atoms, spin-polarised): from 24 s (32 k-points, bands at 15 k-points) to 42 s (108 k-points, bands at 260 k-points) on 16 vCPUs, summing to 2.2 min.", "r²SCAN+SOC single point with band energies, 2 runs (20 atoms, 32 k-points): 48 s (bands at 15 k-points) and 67 s (with a search for the band edges over many further k-points) on 16 vCPUs (Intel Xeon).", "Together these used 4.2 vCPU-hours."]}}